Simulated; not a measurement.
{"formula": "Sc3IrZn2", "space_group": "Cmmm", "property": "surface energy and work function", "of": {"face": "(1 3 0)", "termination": "half a plane of Sc, with IrZn2 at 1.60 Å beneath it as cut"}, "method": {"name": "r²SCAN on a slab", "program": "dft", "known_error": "In our r²SCAN tests, work functions were 0.2 eV too low on average and up to 0.7 (37 faces of 16 crystals), and five elements' mean surface energies within 21% of measurement; compounds' are untested."}, "notes": ["The surface stress is rough: in our test on one face of a metal, it went from 0.8 to 1.9 N/m with the mesh and the thickness.", "The cut leaves half of one plane on each side, and a face that ends in a whole plane can have very different values.", "The cut breaks 30.9 Sc–Zn (2.85 to 2.89 Å), 18.6 Sc–Sc (3.22 to 3.43 Å), 6.2 Ir–Zn (3.33 Å), 6.2 Sc–Ir (2.85 Å) and 3.1 Zn–Zn (3.21 Å) bonds per nm², for the two new faces together.", "The slab is bare and stoichiometric. A learned potential (PET-OMat) chose its cut and starting positions, from which r²SCAN relaxed it. A reconstruction may have been missed, and no other thickness was tried.", "The values leave out spin–orbit coupling."], "values": {"surface_energy_J_per_m2": 1.76, "work_function_eV": 3.01, "tensile_surface_stress_averaged_over_directions_N_per_m": 0.9, "outer_atoms_move_out_from_slab_middle_A": {"Sc": {"least": -0.21, "greatest": -0.08}}}, "structure": {"cell": {"a": 4.664, "b": 13.935, "c": 3.275}, "sites": [["Sc", "2a", 0, 0, 0], ["Sc", "4i", 0, 0.3404, 0], ["Ir", "2c", 0.5, 0, 0.5], ["Zn", "4j", 0, 0.1707, 0.5]], "relaxed_in": "r²SCAN", "starting_structure": "a calculated one from the Alexandria database", "slab": {"atoms": 60, "thickness_A": 16.5, "surface_cell": {"a": 6.55, "b": 9.87, "gamma": 90.0}}}, "ground_state": {"method": "r²SCAN", "program": "dft", "energy_above_hull_meV_per_atom": 4, "magnetic_order": "none"}, "notes_on_the_results": {"notes": ["Another cut of this face gives 1.81 J/m², as the mean of its two sides."]}, "run_times": {"this_property": ["The learned potential PET-OMat, first guess at the structure, which DFT may not use (6 atoms): 10 s on 4 vCPUs (AMD EPYC).", "The learned potential PET-OMat, screening and relaxations of candidate slabs, 4 runs (at most 112 atoms): from 35 s (1 face) to 2.2 min (13 faces) on 16 vCPUs, summing to 4.6 min.", "r²SCAN relaxation in a fixed cell, 5 runs (cell with vacuum): from 12 s (12 atoms, 88 k-points, 5 steps) to 4.7 min (30 atoms, 44 k-points, 6 steps) on 16 vCPUs, summing to 8.8 min.", "r²SCAN single point (12 atoms, 204 k-points, cell with vacuum): 47 s on 4 vCPUs (AMD EPYC).", "r²SCAN single point, 9 runs: from 12 s (6 atoms, 2,040 k-points) to 2.0 min (30 atoms, 102 k-points, cell with vacuum) on 16 vCPUs, summing to 7.0 min.", "Together these used 5.5 vCPU-hours.", "These runs were for 5 cuts of its faces together."]}}